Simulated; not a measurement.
{"formula": "Ba2Ag2NiO2Se2", "space_group": "I4/mmm", "property": "band gap and magnetic moments under pressure", "method": {"name": "r²SCAN, from cells of slightly less and more volume with the shape and atoms relaxed, at 0 K", "program": "dft", "known_error": "In our tests of r²SCAN on nine mostly stiff crystals without moments, the gap's dE/d ln V was on average 1.0 eV from the measured one and its dE/dP 7 meV per GPa, though a soft crystal's error per GPa can be many times that, and those tests say nothing of a magnet's slopes."}, "notes": ["The remaining notes are on the crystal's structure and ground state.", "r²SCAN can choose the wrong magnetic order, or give one to a crystal that really has none."], "caution": "The crystal's structure or ground state is in some doubt; see the notes after the results.", "structure": {"cell": {"a": 4.218, "c": 20.013}, "sites": [["Ag", "4d", 0, 0.5, 0.25], ["Ba", "4e", 0, 0, 0.4143], ["Ni", "2a", 0, 0, 0], ["O", "4c", 0, 0.5, 0], ["Se", "4e", 0, 0, 0.161]], "relaxed_in": "r²SCAN", "starting_structure": "a calculated one from the Open Quantum Materials Database"}, "values": {"gap_slope_with_pressure_meV_per_GPa": 41.1, "gap_slope_with_log_volume_eV": -2.69, "least_direct_gap_slope_with_log_volume_eV": -2.69, "log_moment_slope_with_log_volume": 0.06, "hydrostatic_bulk_modulus_GPa": 65.3}, "ground_state": {"method": "r²SCAN", "program": "dft", "energy_above_hull_meV_per_atom": 62, "band_gap_eV": 0.53, "magnetic_order": "antiferromagnetic"}, "notes_on_the_results": {"notes": ["With 2% less and more volume (steps of 0.02 in ln V), and the shape and atoms relaxed, in the same magnetic order, the pressure changes by +1.36 and −1.25 GPa, which is a bulk modulus of 65.3 GPa. Each 1% of volume changes a by 0.18% and c by 0.64%.", "The r²SCAN gap changes by +53 meV when squeezed and by −55 meV when stretched, so dE/d ln V is −2.69 eV and dE/dP is 41.1 meV per GPa.", "The gap stays direct, so the least direct gap has nearly the same slope.", "The integral of the spin density's size, which is 0.21 μB per atom, changes by −0.12% when squeezed and by +0.11% when stretched, so d ln m/d ln V is 0.06.", "The remaining notes are on the crystal's structure and ground state.", "Without a U, the gap in r²SCAN of a compound with moments on an open d shell can be several times too narrow."]}, "run_times": {"this_property": ["r²SCAN relaxation in a fixed cell, 6 runs (18 atoms, 160 k-points, spin-polarised): from 33 s (2 steps) to 85 s (1 step) on 16 vCPUs, summing to 4.8 min.", "r²SCAN single point with band energies, 3 runs (18 atoms, 160 k-points, bands at 52 k-points, spin-polarised): 29 to 33 s each on 16 vCPUs (AMD EPYC), summing to 94 s.", "Together these used 1.7 vCPU-hours."]}}